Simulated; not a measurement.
{"formula": "Ru2ZnB", "space_group": "Cmcm", "property": "Bader charges", "method": {"name": "r²SCAN, with Bader's analysis of the density", "program": "our DFT code", "known_error": "In our tests on over 100 crystals, our DFT code's and VASP's mean charges of an element differed by 0.01 e in the median, and by about 0.3 e at most, in perchlorates, where our DFT code's match a calculation with all the electrons."}, "notes": ["A Bader charge is not an oxidation state: in a salt it's usually smaller, and in an alloy it also counts how the atoms share the space.", "Our own script averages the atoms' charges, and gives any maximum of the density on a bond between two like atoms of a non-metal or metalloid to those atoms.", "Electrons between the atoms, as in an electride, count as an atom's unless the density has a maximum there."], "structure": {"cell": {"a": 2.878, "b": 11.087, "c": 5.891}, "sites": [["Ru", "8f", 0, 0.1478, 0.0023], ["Zn", "4c", 0, 0.5022, 0.25], ["B", "4c", 0, 0.2882, 0.25]], "relaxed_in": "r²SCAN", "starting_structure": "a calculated one from the Alexandria database"}, "values": {"mean_charges_e": {"Ru": -0.12, "Zn": 0.3, "B": -0.06}, "mean_basin_volumes_Å3": {"Ru": 14.6, "Zn": 10.9, "B": 6.9}}, "ground_state": {"method": "r²SCAN", "program": "our DFT code", "energy_above_hull_meV_per_atom": 17, "magnetic_order": "none"}, "run_times": {"this_property": ["Our DFT code, r²SCAN single point with Bader charges (8 atoms, 1,120 k-points): 43 s on 4 vCPUs (AMD EPYC)."]}}